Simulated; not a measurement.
{"formula": "Rb2SnO2", "space_group": "P2_12_12_1", "property": "Seebeck coefficient against doping and temperature", "of": {"carriers": "holes"}, "method": {"name": "Boltzmann equation at a constant relaxation time, on r²SCAN's bands with spin–orbit coupling", "program": "The DFT code and BoltzTraP2 26.3.1", "known_error": "In our only tests with gaps over 1 eV in r²SCAN, on three oxides and TiCoSb, whose gaps reach 2.2 eV, it fell short of all 14 measured coefficients, typically by a third. Our checks add no k-points between the lines that a note describes, so a value can occasionally be off by several times what they show, above all where many bands cross near an edge, as in a supercell."}, "notes": ["Each mass is that of one parabolic band with as many holes and the same conductivity or Seebeck coefficient.", "The values without an axis are for grains of all orientations side by side.", "While one sign of carrier conducts, the coefficient depends on how the relaxation time changes with energy, and not on its length. The second set of values has scattering in proportion to the density of states, which in doped crystals missed measurements by more, nearly always falling short, and sometimes had the wrong sign.", "The highest power factor is sought among the dopings of 10¹⁷ to 10²¹ per cm³ that give the coefficient the carriers' own sign, and leave the Fermi level within 0.5 eV of the gap.", "Doping only moves the Fermi level in the static crystal's bands, which is crude at 10²¹ per cm³. Phonon drag and polarons are left out, and whether the crystal can be so doped or so heated isn't calculated.", "The remaining notes are on the crystal's structure and ground state.", "The gap in r²SCAN is typically 20 to 30% too narrow, by our tests."], "values": {"net_doping_per_cm3": [1e+18, 1e+19, 1e+20, 1e+21], "seebeck_coefficient_microvolt_per_K": {"300 K": [567, 370, 184, 55], "600 K": [662, 464, 270, 102], "900 K": [713, 515, 318, 134]}, "seebeck_coefficient_with_scattering_by_density_of_states_microvolt_per_K": {"300 K": [511, 314, 130, -1], "600 K": [598, 400, 206, 41], "900 K": [653, 455, 259, 82]}, "seebeck_coefficient_by_axis_microvolt_per_K": {"a": {"300 K": [574, 377, 192, 77], "600 K": [687, 489, 296, 134], "900 K": [743, 545, 349, 164]}, "b": {"300 K": [558, 361, 173, 25], "600 K": [635, 437, 241, 54], "900 K": [675, 476, 279, 83]}, "c": {"300 K": [568, 371, 183, null], "600 K": [651, 453, 257, 77], "900 K": [693, 494, 297, 104]}}, "conductivity_over_relaxation_time_1e18_per_ohm_m_s": {"300 K": [0.014, 0.14, 1.3, 8.9], "600 K": [0.011, 0.11, 1.0, 7.4], "900 K": [0.008, 0.079, 0.77, 6.1]}, "conductivity_over_relaxation_time_by_axis_1e18_per_ohm_m_s": {"a": {"300 K": [0.016, 0.16, 1.6, 13], "600 K": [0.014, 0.14, 1.3, 12], "900 K": [0.012, 0.12, 1.2, 10]}, "b": {"300 K": [0.014, 0.14, 1.3, 6.9], "600 K": [0.0093, 0.093, 0.87, 5.0], "900 K": [0.006, 0.06, 0.57, 3.7]}, "c": {"300 K": [0.012, 0.12, 1.1, null], "600 K": [0.0087, 0.086, 0.83, 5.5], "900 K": [0.0061, 0.06, 0.58, 4.2]}}, "fermi_level_below_the_valence_band_top_eV": {"300 K": [-0.11, -0.05, 0.02, 0.16], "600 K": [-0.28, -0.16, -0.03, 0.13], "900 K": [-0.48, -0.3, -0.12, 0.1]}, "conductivity_mass_in_electron_masses": {"300 K": [2.0, 2.0, 2.1, 3.2], "600 K": [2.7, 2.7, 2.8, 3.8], "900 K": [3.5, 3.5, 3.6, 4.6]}, "seebeck_mass_in_electron_masses": {"300 K": [1.8, 1.8, 1.8, 1.9], "600 K": [1.8, 1.8, 1.9, 1.8], "900 K": [1.8, 1.8, 1.8, 1.7]}, "highest_power_factor_over_relaxation_time_1e10_W_per_m_K2_s": {"300 K": 4.6, "600 K": 9.5, "900 K": 12}, "doping_at_that_power_factor_per_cm3": {"300 K": 2e+20, "600 K": 4e+20, "900 K": 5e+20}, "seebeck_coefficient_at_that_power_factor_microvolt_per_K": {"300 K": 148, "600 K": 168, "900 K": 181}, "gap_of_these_bands_eV": 2.54}, "structure": {"cell": {"a": 5.776, "b": 7.503, "c": 11.277}, "sites": [["Rb", "4a", -0.0092, 0.107, 0.417], ["Rb", "4a", -0.0055, 0.6443, 0.7615], ["Sn", "4a", -0.0056, 0.6105, 0.4421], ["O", "4a", -0.0171, 0.4169, 0.564], ["O", "4a", 0.1527, 0.8028, 0.5475]], "relaxed_in": "r²SCAN", "starting_structure": "a measured one from the Crystallography Open Database"}, "ground_state": {"method": "r²SCAN", "program": "dft", "energy_above_hull_meV_per_atom": 0, "magnetic_order": "none"}, "notes_on_the_results": {"notes": ["The bands have a gap of 2.54 eV, against a gap of 2.54 eV without spin–orbit coupling.", "Within 0.3 eV of their top, the valence bands have maxima at Γ (one valley), at the zone-boundary point k = (0, 0, 0.5) (one valley, in one spin–orbit branch, 0.13 eV lower) and at the zone-boundary point k = (0, 0.5, 0) (one valley, in one spin–orbit branch, 0.21 eV lower). Here k is in the reciprocal axes of the conventional cell. Valleys with a barrier of under 15 meV between them count as one. Where the coupling parts the spins, a valley that is named for a point may lie beside it. Where two bands cross, the interpolation can make the crossing look like a valley.", "The sums count the calculated bands' states within 1.2 eV of the band edges, with BoltzTraP2's limit on the Fermi function's argument (fd._FD_XMAX) set to 60. For the second set, our script finds the mean squared velocity at each energy in bins of 0.005 meV, on up to eight randomly shifted k-meshes.", "BoltzTraP2 interpolated the bands from 315 k-points that symmetry leaves distinct, and misses further points near the edges by about 1 meV. The crystal's lattice planes lie up to 11.3 Å apart, so each k-point near a band edge was put on a line of 16 across the zone, at right angles to those planes. As a check, the sums were repeated with lines of half as many, and with a Fourier series that is smoother from one line to the next, each time with other random shifts. That changes the given tables of Seebeck coefficients and conductivities by 5% or less, with a coefficient's size taken as at least 86 μV/K and at most 500. Any that it changes by over 5%, or doesn't give, is null, as is an axis's coefficient wherever its conductivity is. So is any mass or power factor that rests on one, or itself changes by over 10%, or whose best doping isn't settled."]}, "run_times": {"this_property": ["r²SCAN+SOC single point with band energies, 3 runs (20 atoms, 16 k-points): from 34 s (bands at 4 k-points) to 1.8 min (bands at 71 k-points) on 16 vCPUs (Intel Xeon), summing to 3.0 min.", "r²SCAN+SOC single point with band energies, 2 runs (20 atoms, 16 k-points, bands at 123 k-points): 5.3 to 7.9 min each on 16 vCPUs (Intel Xeon).", "BoltzTraP2, band interpolation and Boltzmann transport, 3 runs (20 atoms, 28 bands): from 17 s (174 irreducible k-points) to 46 s (315 irreducible k-points) on 4 vCPUs (Intel Xeon), summing to 83 s.", "BoltzTraP2, band interpolation and search for valleys (20 atoms, 28 bands, 75 irreducible k-points): 2 s on 4 vCPUs (AMD EPYC).", "Together these used 4.4 vCPU-hours."]}}